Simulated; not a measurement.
{"formula": "Sc5Au2In4", "space_group": "Pbam", "property": "relaxed structure and formation energy", "method": {"name": "r²SCAN", "program": "our DFT code", "known_error": "On alloys and other crystals with few anions or none in our tests, it missed measured formation enthalpies by 0.05 eV per atom and volumes by 1.5% on average. Its competing phases and elements may have used any of our builds. Put on one zero, their energies agreed within 0.13 meV per atom in nine of ten, but about one magnetic run in fifty ended in another state."}, "notes": ["A learned potential took the relaxation's first steps, and DFT finished it. No distortion of lower symmetry was looked for, except any that an order of spins or orbitals brings, so the crystal may be unstable against one.", "The values with spin–orbit coupling rest on a further run, with no atom moved and the spins started along c. All the others leave it out. In our tests on six compounds, our DFT code and VASP differed by 0.01 eV per atom on average in the coupling's effect on the formation energy.", "The hull is built from a list of measured and predicted phases of these elements, in the same method. Most of those were relaxed by a learned potential and then loosely by DFT, which in a few left the potential's cell as it was.", "In our tests the cohesive energies of 22 transition metals missed by 0.4 eV per atom on average, and a compound carries its elements' errors in proportion.", "The states at the Fermi level are averaged over about 0.1 eV.", "A label such as Sc1 counts that element's sites, in the structure's order.", "The formation energy is relative to hcp Sc (ferromagnetic in r²SCAN, unlike the real metal; the moments lower that metal by about 40 meV per Sc atom), fcc Au and tetragonal In.", "Our list of phases has no other structure of this formula, so none was compared."], "caution": "Some of these results are doubtful; see the notes after them.", "structure": {"cell": {"a": 7.795, "b": 17.616, "c": 3.418}, "sites": [["Sc", "2a", 0, 0, 0], ["Sc", "4g", 0.1268, 0.4224, 0], ["Sc", "4g", 0.2427, 0.2175, 0], ["Au", "4h", 0.0344, 0.3048, 0.5], ["In", "4h", 0.0767, 0.8532, 0.5], ["In", "4h", 0.2075, 0.5659, 0.5]], "relaxed_in": "r²SCAN", "before_relaxation": {"source": "a guess, made by putting other elements into another crystal's structure, and relaxing or resizing it with learned potentials", "space_group": "Pbam", "cell": {"a": 7.799, "b": 17.576, "c": 3.44}, "sites": [["Sc", "2a", 0, 0, 0], ["Sc", "4g", 0.1234, 0.4215, 0], ["Sc", "4g", 0.242, 0.2164, 0], ["Au", "4h", 0.0339, 0.3039, 0.5], ["In", "4h", 0.0804, 0.8533, 0.5], ["In", "4h", 0.2078, 0.5651, 0.5]]}}, "values": {"formation_energy_eV_per_atom": -0.695, "energy_above_hull_meV_per_atom": 0, "cohesive_energy_eV_per_atom": 4.02, "band_gap_eV": 0.0, "states_at_fermi_level_per_eV_per_atom": 0.55, "unenhanced_sommerfeld_coefficient_mJ_per_K2_per_mol_of_atoms": 1.29, "density_g_per_cm3": 7.63, "volume_Å3_per_atom": 21.33, "magnetic_order": "antiferromagnetic", "kind_of_order_is_decided_in_this_method": false, "net_moment_μB_per_formula_unit": 0.0, "formation_energy_with_spin_orbit_eV_per_atom": -0.714, "band_gap_with_spin_orbit_eV": 0.0, "states_at_fermi_level_with_spin_orbit_per_eV_per_atom": 0.54, "dimensions_of_bonding": 3, "is_polar": false, "nearest_neighbours_Å": {"Sc–Au": 2.78, "Au–In": 2.91, "Sc–In": 3.08}, "neighbours": {"Sc1": "8 In (4 at 3.08 and 4 at 3.16 Å) and 4 Sc (2 at 3.21 and 2 at 3.42 Å) [cuboctahedron]", "Sc2": "2 Au at 2.78 Å (76° apart), 6 In at 3.12 Å and 4 Sc (1 at 3.21, 1 at 3.37 and 2 at 3.42 Å)", "Sc3": "4 Au (2 at 2.81 and 2 at 2.87 Å), 6 In (2 at 3.19, 2 at 3.26 and 2 at 3.27 Å) and 2 Sc at 3.42 Å", "Au": "6 Sc (2 at 2.78, 2 at 2.81 and 2 at 2.87 Å) and 3 In (1 at 2.91, 1 at 2.96 and 1 at 3.15 Å)", "In1": "2 Au at 2.91 and 3.15 Å, 8 Sc at 3.12 to 3.27 Å and 3 In (1 at 3.21 and 2 at 3.42 Å)", "In2": "1 Au at 2.96 Å, 8 Sc (2 at 3.08, 4 at 3.12 and 2 at 3.19 Å) and 3 In (1 at 3.21 and 2 at 3.42 Å) [anticuboctahedron]"}, "shortest_distances_of_other_pairs_Å": {"Au–Au": 3.42}, "lowest_mixture_of_other_formulas": [{"formula": "Sc11Au4In9", "space_group": "Cmmm", "share_of_atoms": 0.935, "formation_energy_eV_per_atom": -0.676, "structure_is_from": "Alexandria"}, {"formula": "Sc2Au2In", "space_group": "P4_2/mnm", "share_of_atoms": 0.065, "formation_energy_eV_per_atom": -0.825, "structure_is_from": "the Materials Project"}], "energy_above_that_mixture_meV_per_atom": -9}, "notes_on_the_results": {"notes": ["The relaxed crystal is itself among the listed phases, one built by analogy with a form of Sc₅Rh₂In₄.", "The magnetic order is undecided, since the lowest states are too close to rank with confidence. DFT often gives a metal weak moments that the real one lacks, so this one's may not be real."]}, "run_times": {"relaxation_and_ground_state": ["The learned potential PET-MAD, first guess at the structure, which DFT may not use (22 atoms): 16 s on 4 vCPUs (AMD EPYC).", "Our DFT code, r²SCAN single point, 2 runs (22 atoms): 33 s (80 k-points, light settings) and 71 s (20 k-points, spin-polarised) on 4 vCPUs (Intel Xeon).", "Our DFT code, r²SCAN single point, 17 runs (spin-polarised): from 25 s (22 atoms, 80 k-points, light settings) to 6.1 min (88 atoms, 18 k-points, light settings) on 16 vCPUs (Intel Xeon), summing to 39 min.", "Our DFT code, r²SCAN relaxation (22 atoms, 96 k-points, spin-polarised, 5 steps): 2.7 min on 16 vCPUs (Intel Xeon).", "Our DFT code, r²SCAN single point with band energies (22 atoms, 200 k-points, bands at 164 k-points, spin-polarised): 3.1 min on 16 vCPUs (Intel Xeon).", "Our DFT code, r²SCAN single point with density of states (22 atoms, 42 k-points, 336-point k-mesh for the density of states, spin-polarised): 30 s on 16 vCPUs (AMD EPYC).", "Our DFT code, r²SCAN+SOC single point with density of states (22 atoms, 42 k-points, 336-point k-mesh for the density of states): 5.7 min on 16 vCPUs (Intel Xeon).", "Together these used 14 vCPU-hours."]}}